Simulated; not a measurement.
{"formula": "DyAu2In", "space_group": "Fm-3m", "property": "optical response and colour of a metal", "method": {"name": "r²SCAN", "program": "our DFT code", "known_error": "In our tests on 21 metals, its reflectance near 633 nm missed the measured one by 4 percentage points in the median, but by 19 to 28 in copper, TiN and AuAl₂, and in an earlier test by 38 in VN."}, "notes": ["The spectrum is that of independent particles, without local fields or spin–orbit coupling. The free electrons' damping isn't calculated, but taken as 0.1 eV. The transitions between bands are smeared by 0.1 eV, and their lifetimes, which would smooth peaks and dips, are left out.", "A reflectance is a flat surface's at normal incidence, and the colour is that of its mirror reflection in daylight. They and ε are means over polarisations. The film is free-standing and has that mean ε, and the sunlight is AM1.5G. The sphere is far smaller than the wavelength, and a value for a range is a mean over photon energy.", "r²SCAN puts the filled d bands of Au too high, so any transitions from them begin too low, in a true metal by some tenths of an eV. The 4f electrons of Dy are held in the core, so every transition from or to them is missing.", "The lowest plasmon is taken as the first energy at which ε₁ rises through zero with an ε₂ under 2, or under 5 if that zero is sharp. The strongest peak of energy loss can lie far higher. Over 8 eV ε₁ often grazes zero, so the plasmon can be many eV wide, and another zero could have counted. Its energy hasn't been tested against measurement.", "The remaining notes are on the crystal's structure and ground state.", "Dy is calculated as trivalent, with its 4f electrons held in the core, so their moment and levels are left out. Its PAW file is pslibrary's, regenerated with an added f projector that was set by agreement with VASP.", "The ground state's values with spin–orbit coupling are our DFT code's without it, plus the changes that VASP finds in r²SCAN, since our DFT code can't add it with our PAW files that hold 4f electrons in the core."], "values": {"unscreened_plasma_energy_of_free_electrons_eV": 6.44, "lowest_plasmon_eV": 12.4, "interband_onset_eV": null, "reflectance_percent": {"450 nm": 52, "550 nm": 76, "633 nm": 80, "650 nm": 81}, "permittivity_at_633_nm": {"ε1": -19, "ε2": 11}, "interband_ε2": {"0.5 eV": 19, "0.75 eV": 50, "1 eV": 46, "1.25 eV": 38, "1.5 eV": 33, "2 eV": 10, "3 eV": 5.8, "5 eV": 6.6}, "plasmonic_quality_−ε1/ε2_at_633_nm": 1.7, "colour_CIELAB": {"L*": 90, "a*": -4, "b*": 18, "C*": 19}, "sunlight_absorbed_by_an_opaque_piece_percent": 27, "daylight_through_a_10_nm_film_percent": 37, "absorption_of_a_small_sphere_in_water_um2_per_um3": {"400 to 700 nm": 29, "700 to 1350 nm": 2.9}, "mean_interband_ε2_from_800_to_2500_nm": 40}, "structure": {"cell": {"a": 6.932}, "sites": [["Dy", "4a", 0, 0, 0], ["Au", "8c", 0.25, 0.25, 0.25], ["In", "4b", 0.5, 0.5, 0.5]], "relaxed_in": "r²SCAN", "starting_structure": "a measured one from the Crystallography Open Database"}, "ground_state": {"method": "r²SCAN", "program": "our DFT code", "energy_above_hull_meV_per_atom": 0, "magnetic_order_without_4f_moments": "none"}, "notes_on_the_results": {"notes": ["The mean ε₁ first rises through zero at 3.38 eV, but with an ε₂ of 6.4 that is too damped to count as a plasmon. The lowest zero that is sharp, or has little loss, is the plasmon at 12.40 eV.", "Up to 8 eV, the mean ε₂ of the transitions between bands has local peaks of 50 at 0.8 eV and 11 at 4.4 eV. It is already over 1 at 0.3 eV, the lowest energy that is looked at, so no onset is given. A clear window, in which it stays under 1 just above the plasmon, is looked for only where the plasmon lies under 5 eV.", "Between 0.5 and 5 eV, a small sphere of it in water absorbs with its most prominent peak at 2.75 eV, where its cross-section for each volume is 52 μm² per μm³ and ε is −3.8 + 5.6i. By 5 eV that cross-section has risen further, to 77. The sphere's plasmon needs ε₁ near −3.5 and a small ε₂."]}, "run_times": {"this_property": ["Our DFT code, r²SCAN single point with independent-particle optics (4 atoms, 9×9×9 k-mesh, 30 empty bands): 1.8 min on 4 vCPUs (AMD EPYC)."]}}